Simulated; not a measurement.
{"formula": "In7Te", "space_group": "Fm-3m", "property": "optical response and colour of a metal", "method": {"name": "r²SCAN", "program": "dft", "known_error": "In our tests on 21 metals, its reflectance near 633 nm missed the measured one by 4 percentage points in the median, but by 19 to 28 in copper, TiN and AuAl₂, and in an earlier test by 38 in VN."}, "notes": ["The spectrum is that of independent particles, without local fields or spin–orbit coupling. The free electrons' damping isn't calculated, but taken as 0.1 eV. The transitions between bands are smeared by 0.1 eV, and their lifetimes, which would smooth peaks and dips, are left out.", "A reflectance is a flat surface's at normal incidence, and the colour is that of its mirror reflection in daylight. They and ε are means over polarisations. The film is free-standing and has that mean ε, and the sunlight is AM1.5G. The sphere is far smaller than the wavelength, and a value for a range is a mean over photon energy. The dip is the lowest clear local minimum from 390 to 750 nm, and its place is only rough.", "The lowest plasmon is taken as the first energy at which ε₁ rises through zero with an ε₂ under 2, or under 5 if that zero is sharp. The strongest peak of energy loss can lie far higher. Over 8 eV ε₁ often grazes zero, so the plasmon can be many eV wide, and another zero could have counted. Its energy hasn't been tested against measurement."], "values": {"unscreened_plasma_energy_of_free_electrons_eV": 5.66, "lowest_plasmon_eV": 11.51, "interband_onset_eV": null, "reflectance_percent": {"450 nm": 77, "550 nm": 76, "633 nm": 75, "650 nm": 74}, "permittivity_at_633_nm": {"ε1": -22, "ε2": 30}, "dip_in_reflectance": {"wavelength_nm": 660, "reflectance_percent": 74}, "interband_ε2": {"0.5 eV": 140, "0.75 eV": 113, "1 eV": 65, "1.25 eV": 45, "1.5 eV": 39, "2 eV": 29, "3 eV": 11, "5 eV": 2.2}, "plasmonic_quality_−ε1/ε2_at_633_nm": 0.72, "colour_CIELAB": {"L*": 90, "a*": 0, "b*": -1, "C*": 1}, "sunlight_absorbed_by_an_opaque_piece_percent": 22, "daylight_through_a_10_nm_film_percent": 13, "absorption_of_a_small_sphere_in_water_um2_per_um3": {"400 to 700 nm": 8.1, "700 to 1350 nm": 2.3}, "mean_interband_ε2_from_800_to_2500_nm": 77}, "structure": {"cell": {"a": 9.636}, "sites": [["In", "4a", 0, 0, 0], ["In", "24d", 0, 0.25, 0.25], ["Te", "4b", 0.5, 0.5, 0.5]], "relaxed_in": "r²SCAN", "starting_structure": "a calculated one from the Alexandria database"}, "ground_state": {"method": "r²SCAN", "program": "dft", "energy_above_hull_meV_per_atom": 113, "magnetic_order": "none"}, "notes_on_the_results": {"notes": ["With the transitions between bands, the lowest plasmon lies at 11.51 eV, where the mean ε₁ rises through zero and ε₂, with the free electrons' part, is 0.20.", "The mean ε₂ of the transitions between bands is already over 1 at 0.3 eV, the lowest energy that is looked at, so no onset is given. A clear window, in which it stays under 1 just above the plasmon, is looked for only where the plasmon lies under 5 eV.", "The absorption of a small sphere of it in water has no strong, clear peak between 0.5 and 5 eV, but rises to 86 μm² per μm³ by 5 eV. The sphere's plasmon needs ε₁ near −3.5 and a small ε₂."]}, "run_times": {"this_property": ["r²SCAN single point with independent-particle optics (8 atoms, 7×7×7 k-mesh, 62 empty bands): 6.9 min on 4 vCPUs (AMD EPYC)."]}}